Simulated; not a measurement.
{"material": "monolayer Sb₂Te₃ on NbC(100)", "family": "contacts to monolayer semiconductors", "design": {"channel": "Sb2Te3", "contact": "NbC", "face": null}, "system": "monolayer Sb₂Te₃ on NbC(100)", "channel": "Sb₂Te₃", "contact": "NbC", "contact_structure": "rock salt", "contact_face": "(100)", "method": "One unstrained sheet on a slab of the contact, relaxed in r²SCAN+rVV10 by our DFT code, with 0.1 eV of Gaussian smearing, from a structure that the learned potential PET-MAD had chosen and relaxed. The free sheet's HSE06 band edges, with spin–orbit shifts from r²SCAN in VASP, are placed by the electrostatic potential at the sheet's innermost atoms. The values are the cells' weighted mean.", "check_against_measurements": {"summary": "Against published spectra of 18 monolayers on clean conductors (such as those of Bruix et al.), hole barriers were 0.20 eV off (root mean square, and 0.64 at worst), and the change from one channel to another 0.13 eV off, while three monolayer transistors' electron barriers (Xing et al. and Liu et al.) were 0.16 to 0.63 eV under the calculated ones. The change from one contact to another is much less sure: in those spectra it was 0.23 eV off, no better than predicting no change (0.20), and in devices, mostly of thicker flakes that were calculated as one sheet, it was 0.34 eV off against 0.42, a gain that rests on one laboratory's series, with only 5 of 14 large calculated changes measured at half their size or more. One more measured contact gave no result, as its relaxation didn't settle. A later comparison, with one spectrum each of MoSSe, WSSe, PtTe₂, phosphorene, arsenene and PbI₂ (such as that of Sakano et al.), was worse: their hole barriers were 0.38 eV off (0.73 for phosphorene), and a change of channel 0.41 eV, against 0.73 for predicting none. Beyond those, only the dichalcogenides of Mo and W, PtSe₂, InSe and GaSe were compared. The other properties, the metallic compounds and most of the other contacts weren't.", "properties": {"electron barrier": {"bar": "missed, with an error of 0.23 eV in a change of contact in spectra, against 0.20 for predicting no change, though it met the bar in devices and, over all the spectra, for a change of channel", "least_change_taken_as_resolved": "0.45 eV"}, "hole barrier": {"bar": "missed, with an error of 0.23 eV in a change of contact in spectra, against 0.20 for predicting no change, though it met the bar in devices and, over all the spectra, for a change of channel", "least_change_taken_as_resolved": "0.45 eV"}}, "failed": {"a barrier's change between two contacts, against spectra": "an error in a change of 0.23 eV, against a bar of 0.40 and 0.20 for predicting no change, though it beat that against devices"}}, "limits": "This is an ideal, clean and static contact to an undoped sheet, unlike a metal that is evaporated straight onto one. The free sheet's edges are moved rigidly, which leaves out the contact's screening of the gap and the mixing of their states. Barriers read from transistors can be far lower. Only pure Fe, Co and Ni have spin, and no charge density wave is looked for, though a contact's free top layer can relax into one. The sheet can shift one thin slab's work function by up to about 0.3 eV.", "caution": "Some of these results are doubtful; see the notes after them.", "definitions": "The electron barrier is the sheet's conduction edge less the Fermi level, and the hole barrier the Fermi level less its valence edge. The spacing is between the two facing planes of atoms. The work of separation parts the two without letting either relax.", "free_sheet": {"structure": "quintuple layer", "lattice_A": [4.263, 4.263], "ionisation_energy_eV": 5.16, "electron_affinity_eV": 4.426}, "values": {"electron_barrier_eV": -0.356, "hole_barrier_eV": 1.09, "work_function_of_slab_underside_eV": 3.763, "vacuum_level_change_on_adding_sheet_eV": 0.389, "rigid_work_of_separation_J_per_m2": 0.663, "spacing_between_outer_planes_A": 2.989}, "cells": [{"contact_thickness": "4 planes", "contact_strains": [0.0437, 0.0043], "area_A2": 157.41, "weight": 0.5, "values": {"electron_barrier_eV": -0.363, "hole_barrier_eV": 1.097, "work_function_of_slab_underside_eV": 3.738, "vacuum_level_change_on_adding_sheet_eV": 0.404, "rigid_work_of_separation_J_per_m2": 0.635, "spacing_between_outer_planes_A": 3.026}, "largest_force_eV_per_A": 0.039, "structure_from_learned_potential": {"cell_A": [[0.0, 7.384, 0.0], [-21.317, 0.0, 0.0], [0.0, 0.0, 31.339]], "symbols": ["Sb", "Sb", "Te", "Te", "Te", "Sb", "Sb", "Te", "Te", "Te", "Sb", "Sb", "Te", "Te", "Te", "Sb", "Sb", "Te", "Te", "Te", "Sb", "Sb", "Te", "Te", "Te", "Sb", "Sb", "Te", "Te", "Te", "Sb", "Sb", "Te", "Te", "Te", "Sb", "Sb", "Te", "Te", "Te", "Sb", "Sb", "Te", "Te", "Te", "Sb", "Sb", "Te", "Te", "Te", "Nb", "Nb", "Nb", "Nb", "Nb", "Nb", "Nb", "Nb", "Nb", "Nb", "Nb", "Nb", "Nb", "Nb", "Nb", "C", "C", "C", "C", "C", "C", "C", "C", "C", "C", "C", "C", "C", "C", "C", "Nb", "Nb", "Nb", "Nb", "Nb", "Nb", "Nb", "Nb", "Nb", "Nb", "Nb", "Nb", "Nb", "Nb", "Nb", "C", "C", "C", "C", "C", "C", "C", "C", "C", "C", "C", "C", "C", "C", "C", "Nb", "Nb", "Nb", "Nb", "Nb", "Nb", "Nb", "Nb", "Nb", "Nb", "Nb", "Nb", "Nb", "Nb", "Nb", "C", "C", "C", "C", "C", "C", "C", "C", "C", "C", "C", "C", "C", "C", "C", "Nb", "Nb", "Nb", "Nb", "Nb", "Nb", "Nb", "Nb", "Nb", "Nb", "Nb", "Nb", "Nb", "Nb", "Nb", "C", "C", "C", "C", "C", "C", "C", "C", "C", "C", "C", "C", "C", "C", "C"], "positions_A": [[-24.947, 4.5, 18.529], [-24.923, 6.983, 22.542], [-22.84, 5.74, 20.656], [-24.998, 4.491, 24.296], [-24.866, 6.865, 16.764], [-27.063, 8.205, 18.556], [-27.044, 10.682, 22.53], [-24.944, 9.452, 20.643], [-27.19, 8.259, 24.222], [-27.01, 10.802, 16.75], [-20.752, 4.377, 18.613], [-20.732, 6.896, 22.626], [-18.642, 5.686, 20.608], [-20.696, 4.505, 24.332], [-20.803, 6.924, 16.78], [-22.838, 8.101, 18.496], [-22.851, 10.639, 22.62], [-20.726, 9.413, 20.563], [-22.856, 8.19, 24.339], [-22.84, 10.55, 16.786], [-16.536, 4.448, 18.501], [-16.501, 6.948, 22.559], [-14.318, 5.711, 20.397], [-16.41, 4.438, 24.264], [-16.586, 6.796, 16.769], [-18.652, 8.098, 18.565], [-18.593, 10.612, 22.562], [-16.524, 9.362, 20.583], [-18.514, 8.146, 24.299], [-18.718, 10.556, 16.862], [-12.176, 4.659, 18.528], [-12.211, 6.999, 22.445], [-10.084, 5.764, 20.376], [-12.178, 4.554, 24.132], [-12.208, 7.179, 16.821], [-14.342, 8.262, 18.508], [-14.387, 10.647, 22.495], [-12.206, 9.486, 20.35], [-14.292, 8.198, 24.197], [-14.526, 10.661, 16.725], [-7.825, 4.563, 18.462], [-7.918, 7.026, 22.537], [-5.721, 5.83, 20.477], [-7.991, 4.583, 24.203], [-7.773, 7.081, 16.741], [-10.0, 8.339, 18.495], [-10.048, 10.735, 22.484], [-7.84, 9.488, 20.4], [-10.098, 8.253, 24.163], [-9.844, 10.724, 16.748], [-2.855, 5.928, 13.605], [-1.42, 2.974, 13.633], [0.008, -0.012, 13.624], [-5.694, 4.4, 13.612], [-4.264, 1.475, 13.584], [-9.954, 5.9, 13.576], [-8.549, 2.96, 13.597], [-7.118, -0.001, 13.622], [-12.791, 4.439, 13.572], [-11.375, 1.468, 13.576], [-17.05, 5.942, 13.612], [-15.62, 2.949, 13.606], [-14.201, -0.01, 13.577], [-19.881, 4.427, 13.586], [-18.473, 1.506, 13.583], [-20.586, 2.228, 13.776], [-19.158, 6.653, 13.766], [-17.738, 3.712, 13.754], [-2.132, 0.739, 13.772], [-0.705, 5.176, 13.777], [-6.415, 2.181, 13.761], [-4.998, 6.638, 13.762], [-3.562, 3.692, 13.771], [-9.272, 0.736, 13.765], [-7.836, 5.128, 13.771], [-13.476, 2.188, 13.749], [-12.074, 6.615, 13.72], [-10.69, 3.7, 13.725], [-16.326, 0.785, 13.757], [-14.902, 5.198, 13.759], [-2.132, 0.738, 11.461], [-0.711, 5.169, 11.461], [-20.606, 2.215, 11.461], [-4.974, 6.646, 11.461], [-3.553, 3.692, 11.461], [-9.237, 0.738, 11.461], [-7.816, 5.169, 11.461], [-6.395, 2.215, 11.461], [-12.079, 6.646, 11.461], [-10.658, 3.692, 11.461], [-16.343, 0.738, 11.461], [-14.922, 5.169, 11.461], [-13.5, 2.215, 11.461], [-19.185, 6.646, 11.461], [-17.764, 3.692, 11.461], [-19.896, 4.431, 11.533], [-18.474, 1.477, 11.533], [-17.053, 5.907, 11.533], [-1.421, 2.954, 11.533], [0.0, 0.0, 11.533], [-5.684, 4.431, 11.533], [-4.263, 1.477, 11.533], [-2.842, 5.907, 11.533], [-8.527, 2.954, 11.533], [-7.106, 0.0, 11.533], [-12.79, 4.431, 11.533], [-11.369, 1.477, 11.533], [-9.948, 5.907, 11.533], [-15.632, 2.954, 11.533], [-14.211, 0.0, 11.533], [-1.421, 2.954, 9.322], [0.0, 0.0, 9.322], [-19.896, 4.431, 9.322], [-4.263, 1.477, 9.322], [-2.842, 5.907, 9.322], [-8.527, 2.954, 9.322], [-7.106, 0.0, 9.322], [-5.684, 4.431, 9.322], [-11.369, 1.477, 9.322], [-9.948, 5.907, 9.322], [-15.632, 2.954, 9.322], [-14.211, 0.0, 9.322], [-12.79, 4.431, 9.322], [-18.474, 1.477, 9.322], [-17.053, 5.907, 9.322], [-19.185, 6.646, 9.234], [-17.764, 3.692, 9.234], [-16.343, 0.738, 9.234], [-0.711, 5.169, 9.234], [-20.606, 2.215, 9.234], [-4.974, 6.646, 9.234], [-3.553, 3.692, 9.234], [-2.132, 0.738, 9.234], [-7.816, 5.169, 9.234], [-6.395, 2.215, 9.234], [-12.079, 6.646, 9.234], [-10.658, 3.692, 9.234], [-9.237, 0.738, 9.234], [-14.922, 5.169, 9.234], [-13.5, 2.215, 9.234], [-0.711, 5.169, 7.193], [-20.606, 2.215, 7.193], [-19.185, 6.646, 7.193], [-3.553, 3.692, 7.193], [-2.132, 0.738, 7.193], [-7.816, 5.169, 7.193], [-6.395, 2.215, 7.193], [-4.974, 6.646, 7.193], [-10.658, 3.692, 7.193], [-9.237, 0.738, 7.193], [-14.922, 5.169, 7.193], [-13.5, 2.215, 7.193], [-12.079, 6.646, 7.193], [-17.764, 3.692, 7.193], [-16.343, 0.738, 7.193], [-18.474, 1.477, 7.0], [-17.053, 5.907, 7.0], [-15.632, 2.954, 7.0], [0.0, 0.0, 7.0], [-19.896, 4.431, 7.0], [-4.263, 1.477, 7.0], [-2.842, 5.907, 7.0], [-1.421, 2.954, 7.0], [-7.106, 0.0, 7.0], [-5.684, 4.431, 7.0], [-11.369, 1.477, 7.0], [-9.948, 5.907, 7.0], [-8.527, 2.954, 7.0], [-14.211, 0.0, 7.0], [-12.79, 4.431, 7.0]]}, "structure_after_dft": {"cell_A": [[0.0, 7.384, 0.0], [-21.317, 0.0, 0.0], [0.0, 0.0, 31.339]], "symbols": ["Sb", "Sb", "Te", "Te", "Te", "Sb", "Sb", "Te", "Te", "Te", "Sb", "Sb", "Te", "Te", "Te", "Sb", "Sb", "Te", "Te", "Te", "Sb", "Sb", "Te", "Te", "Te", "Sb", "Sb", "Te", "Te", "Te", "Sb", "Sb", "Te", "Te", "Te", "Sb", "Sb", "Te", "Te", "Te", "Sb", "Sb", "Te", "Te", "Te", "Sb", "Sb", "Te", "Te", "Te", "Nb", "Nb", "Nb", "Nb", "Nb", "Nb", "Nb", "Nb", "Nb", "Nb", "Nb", "Nb", "Nb", "Nb", "Nb", "C", "C", "C", "C", "C", "C", "C", "C", "C", "C", "C", "C", "C", "C", "C", "Nb", "Nb", "Nb", "Nb", "Nb", "Nb", "Nb", "Nb", "Nb", "Nb", "Nb", "Nb", "Nb", "Nb", "Nb", "C", "C", "C", "C", "C", "C", "C", "C", "C", "C", "C", "C", "C", "C", "C", "Nb", "Nb", "Nb", "Nb", "Nb", "Nb", "Nb", "Nb", "Nb", "Nb", "Nb", "Nb", "Nb", "Nb", "Nb", "C", "C", "C", "C", "C", "C", "C", "C", "C", "C", "C", "C", "C", "C", "C", "Nb", "Nb", "Nb", "Nb", "Nb", "Nb", "Nb", "Nb", "Nb", "Nb", "Nb", "Nb", "Nb", "Nb", "Nb", "C", "C", "C", "C", "C", "C", "C", "C", "C", "C", "C", "C", "C", "C", "C"], "positions_A": [[-24.971, 4.5, 18.445], [-24.916, 6.972, 22.442], [-22.828, 5.708, 20.577], [-24.987, 4.48, 24.188], [-24.868, 6.861, 16.68], [-27.097, 8.172, 18.559], [-27.032, 10.648, 22.445], [-24.937, 9.439, 20.567], [-27.156, 8.231, 24.139], [-27.013, 10.778, 16.69], [-20.734, 4.329, 18.585], [-20.721, 6.868, 22.536], [-18.628, 5.697, 20.507], [-20.679, 4.489, 24.235], [-20.79, 6.912, 16.749], [-22.85, 8.071, 18.418], [-22.845, 10.626, 22.541], [-20.725, 9.381, 20.48], [-22.847, 8.166, 24.224], [-22.847, 10.536, 16.772], [-16.509, 4.483, 18.391], [-16.495, 6.984, 22.461], [-14.333, 5.734, 20.335], [-16.418, 4.454, 24.131], [-16.57, 6.83, 16.686], [-18.663, 8.11, 18.467], [-18.575, 10.617, 22.454], [-16.507, 9.38, 20.501], [-18.528, 8.161, 24.191], [-18.696, 10.579, 16.75], [-12.178, 4.696, 18.545], [-12.195, 7.005, 22.354], [-10.047, 5.778, 20.353], [-12.174, 4.55, 24.039], [-12.213, 7.15, 16.721], [-14.297, 8.305, 18.426], [-14.384, 10.658, 22.383], [-12.198, 9.484, 20.302], [-14.285, 8.206, 24.079], [-14.465, 10.69, 16.655], [-7.825, 4.536, 18.376], [-7.91, 7.021, 22.457], [-5.732, 5.793, 20.422], [-7.972, 4.564, 24.092], [-7.81, 7.056, 16.724], [-9.999, 8.362, 18.403], [-10.059, 10.758, 22.4], [-7.845, 9.47, 20.349], [-10.087, 8.239, 24.051], [-9.867, 10.719, 16.646], [-2.844, 5.92, 13.641], [-1.425, 2.953, 13.655], [0.014, 0.006, 13.649], [-5.689, 4.419, 13.643], [-4.27, 1.474, 13.612], [-9.956, 5.908, 13.605], [-8.546, 2.954, 13.637], [-7.117, -0.007, 13.648], [-12.785, 4.433, 13.611], [-11.376, 1.467, 13.615], [-17.051, 5.914, 13.644], [-15.618, 2.954, 13.64], [-14.203, -0.004, 13.613], [-19.889, 4.429, 13.62], [-18.465, 1.495, 13.617], [-20.597, 2.218, 13.746], [-19.169, 6.649, 13.74], [-17.744, 3.71, 13.731], [-2.128, 0.746, 13.745], [-0.706, 5.172, 13.747], [-6.408, 2.192, 13.734], [-4.991, 6.642, 13.736], [-3.556, 3.694, 13.744], [-9.257, 0.735, 13.738], [-7.827, 5.151, 13.74], [-13.486, 2.198, 13.728], [-12.077, 6.624, 13.704], [-10.684, 3.699, 13.709], [-16.332, 0.772, 13.73], [-14.912, 5.185, 13.737], [-2.132, 0.738, 11.482], [-0.711, 5.169, 11.482], [-20.606, 2.215, 11.482], [-4.974, 6.646, 11.482], [-3.553, 3.692, 11.482], [-9.237, 0.738, 11.482], [-7.816, 5.169, 11.482], [-6.395, 2.215, 11.482], [-12.079, 6.646, 11.482], [-10.658, 3.692, 11.482], [-16.343, 0.738, 11.482], [-14.922, 5.169, 11.482], [-13.5, 2.215, 11.482], [-19.185, 6.646, 11.482], [-17.764, 3.692, 11.482], [-19.896, 4.431, 11.578], [-18.474, 1.477, 11.578], [-17.053, 5.907, 11.578], [-1.421, 2.954, 11.578], [0.0, 0.0, 11.578], [-5.684, 4.431, 11.578], [-4.263, 1.477, 11.578], [-2.842, 5.907, 11.578], [-8.527, 2.954, 11.578], [-7.106, 0.0, 11.578], [-12.79, 4.431, 11.578], [-11.369, 1.477, 11.578], [-9.948, 5.907, 11.578], [-15.632, 2.954, 11.578], [-14.211, 0.0, 11.578], [-1.421, 2.954, 9.371], [0.0, 0.0, 9.371], [-19.896, 4.431, 9.371], [-4.263, 1.477, 9.371], [-2.842, 5.907, 9.371], [-8.527, 2.954, 9.371], [-7.106, 0.0, 9.371], [-5.684, 4.431, 9.371], [-11.369, 1.477, 9.371], [-9.948, 5.907, 9.371], [-15.632, 2.954, 9.371], [-14.211, 0.0, 9.371], [-12.79, 4.431, 9.371], [-18.474, 1.477, 9.371], [-17.053, 5.907, 9.371], [-19.185, 6.646, 9.253], [-17.764, 3.692, 9.253], [-16.343, 0.738, 9.253], [-0.711, 5.169, 9.253], [-20.606, 2.215, 9.253], [-4.974, 6.646, 9.253], [-3.553, 3.692, 9.253], [-2.132, 0.738, 9.253], [-7.816, 5.169, 9.253], [-6.395, 2.215, 9.253], [-12.079, 6.646, 9.253], [-10.658, 3.692, 9.253], [-9.237, 0.738, 9.253], [-14.922, 5.169, 9.253], [-13.5, 2.215, 9.253], [-0.711, 5.169, 7.228], [-20.606, 2.215, 7.228], [-19.185, 6.646, 7.228], [-3.553, 3.692, 7.228], [-2.132, 0.738, 7.228], [-7.816, 5.169, 7.228], [-6.395, 2.215, 7.228], [-4.974, 6.646, 7.228], [-10.658, 3.692, 7.228], [-9.237, 0.738, 7.228], [-14.922, 5.169, 7.228], [-13.5, 2.215, 7.228], [-12.079, 6.646, 7.228], [-17.764, 3.692, 7.228], [-16.343, 0.738, 7.228], [-18.474, 1.477, 7.078], [-17.053, 5.907, 7.078], [-15.632, 2.954, 7.078], [0.0, 0.0, 7.078], [-19.896, 4.431, 7.078], [-4.263, 1.477, 7.078], [-2.842, 5.907, 7.078], [-1.421, 2.954, 7.078], [-7.106, 0.0, 7.078], [-5.684, 4.431, 7.078], [-11.369, 1.477, 7.078], [-9.948, 5.907, 7.078], [-8.527, 2.954, 7.078], [-14.211, 0.0, 7.078], [-12.79, 4.431, 7.078]]}}, {"contact_thickness": "5 planes", "contact_strains": [0.0437, 0.0043], "area_A2": 157.41, "weight": 0.5, "values": {"electron_barrier_eV": -0.348, "hole_barrier_eV": 1.082, "work_function_of_slab_underside_eV": 3.788, "vacuum_level_change_on_adding_sheet_eV": 0.374, "rigid_work_of_separation_J_per_m2": 0.691, "spacing_between_outer_planes_A": 2.953}, "largest_force_eV_per_A": 0.024, "structure_from_learned_potential": {"cell_A": [[0.0, 7.384, 0.0], [-21.317, 0.0, 0.0], [0.0, 0.0, 33.56]], "symbols": ["Sb", "Sb", "Te", "Te", "Te", "Sb", "Sb", "Te", "Te", "Te", "Sb", "Sb", "Te", "Te", "Te", "Sb", "Sb", "Te", "Te", "Te", "Sb", "Sb", "Te", "Te", "Te", "Sb", "Sb", "Te", "Te", "Te", "Sb", "Sb", "Te", "Te", "Te", "Sb", "Sb", "Te", "Te", "Te", "Sb", "Sb", "Te", "Te", "Te", "Sb", "Sb", "Te", "Te", "Te", "Nb", "Nb", "Nb", "Nb", "Nb", "Nb", "Nb", "Nb", "Nb", "Nb", "Nb", "Nb", "Nb", "Nb", "Nb", "C", "C", "C", "C", "C", "C", "C", "C", "C", "C", "C", "C", "C", "C", "C", "Nb", "Nb", "Nb", "Nb", "Nb", "Nb", "Nb", "Nb", "Nb", "Nb", "Nb", "Nb", "Nb", "Nb", "Nb", "C", "C", "C", "C", "C", "C", "C", "C", "C", "C", "C", "C", "C", "C", "C", "Nb", "Nb", "Nb", "Nb", "Nb", "Nb", "Nb", "Nb", "Nb", "Nb", "Nb", "Nb", "Nb", "Nb", "Nb", "C", "C", "C", "C", "C", "C", "C", "C", "C", "C", "C", "C", "C", "C", "C", "Nb", "Nb", "Nb", "Nb", "Nb", "Nb", "Nb", "Nb", "Nb", "Nb", "Nb", "Nb", "Nb", "Nb", "Nb", "C", "C", "C", "C", "C", "C", "C", "C", "C", "C", "C", "C", "C", "C", "C", "Nb", "Nb", "Nb", "Nb", "Nb", "Nb", "Nb", "Nb", "Nb", "Nb", "Nb", "Nb", "Nb", "Nb", "Nb", "C", "C", "C", "C", "C", "C", "C", "C", "C", "C", "C", "C", "C", "C", "C"], "positions_A": [[-24.961, 4.51, 20.751], [-24.937, 6.992, 24.759], [-22.854, 5.747, 22.878], [-25.016, 4.498, 26.512], [-24.878, 6.872, 18.981], [-27.077, 8.211, 20.776], [-27.058, 10.69, 24.75], [-24.958, 9.457, 22.86], [-27.206, 8.268, 26.439], [-27.022, 10.811, 18.97], [-20.765, 4.383, 20.839], [-20.749, 6.9, 24.85], [-18.658, 5.693, 22.829], [-20.714, 4.512, 26.557], [-20.818, 6.929, 19.003], [-22.852, 8.109, 20.718], [-22.867, 10.645, 24.839], [-20.742, 9.418, 22.782], [-22.875, 8.198, 26.56], [-22.85, 10.555, 19.009], [-16.555, 4.447, 20.722], [-16.516, 6.955, 24.786], [-14.334, 5.717, 22.62], [-16.425, 4.442, 26.49], [-16.603, 6.797, 18.992], [-18.667, 8.101, 20.789], [-18.609, 10.618, 24.787], [-16.54, 9.369, 22.809], [-18.529, 8.153, 26.523], [-18.736, 10.561, 19.084], [-12.192, 4.667, 20.757], [-12.227, 7.006, 24.669], [-10.099, 5.77, 22.593], [-12.192, 4.563, 26.355], [-12.231, 7.185, 19.044], [-14.361, 8.264, 20.727], [-14.404, 10.655, 24.717], [-12.222, 9.492, 22.569], [-14.306, 8.204, 26.422], [-14.552, 10.66, 18.94], [-7.84, 4.571, 20.68], [-7.935, 7.034, 24.759], [-5.737, 5.839, 22.692], [-8.006, 4.59, 26.426], [-7.788, 7.088, 18.962], [-10.018, 8.349, 20.72], [-10.064, 10.741, 24.708], [-7.856, 9.493, 22.616], [-10.112, 8.26, 26.387], [-9.859, 10.73, 18.97], [-2.854, 5.926, 15.838], [-1.421, 2.972, 15.866], [0.008, -0.009, 15.857], [-5.695, 4.4, 15.846], [-4.265, 1.473, 15.815], [-9.955, 5.898, 15.806], [-8.549, 2.958, 15.829], [-7.119, -0.003, 15.855], [-12.791, 4.439, 15.802], [-11.375, 1.468, 15.806], [-17.049, 5.943, 15.845], [-15.622, 2.949, 15.84], [-14.2, -0.01, 15.808], [-19.881, 4.428, 15.818], [-18.473, 1.504, 15.815], [-20.586, 2.229, 16.01], [-19.158, 6.654, 15.999], [-17.737, 3.714, 15.987], [-2.132, 0.738, 16.006], [-0.706, 5.176, 16.011], [-6.417, 2.178, 15.993], [-5.001, 6.635, 15.995], [-3.563, 3.691, 16.005], [-9.274, 0.736, 15.998], [-7.838, 5.124, 16.005], [-13.475, 2.188, 15.98], [-12.074, 6.614, 15.949], [-10.691, 3.7, 15.954], [-16.325, 0.786, 15.991], [-14.902, 5.201, 15.992], [-2.132, 0.738, 13.708], [-0.711, 5.169, 13.708], [-20.606, 2.215, 13.708], [-4.974, 6.646, 13.708], [-3.553, 3.692, 13.708], [-9.237, 0.738, 13.708], [-7.816, 5.169, 13.708], [-6.395, 2.215, 13.708], [-12.079, 6.646, 13.708], [-10.658, 3.692, 13.708], [-16.343, 0.738, 13.708], [-14.922, 5.169, 13.708], [-13.5, 2.215, 13.708], [-19.185, 6.646, 13.708], [-17.764, 3.692, 13.708], [-19.896, 4.431, 13.755], [-18.474, 1.477, 13.755], [-17.053, 5.907, 13.755], [-1.421, 2.954, 13.755], [0.0, 0.0, 13.755], [-5.684, 4.431, 13.755], [-4.263, 1.477, 13.755], [-2.842, 5.907, 13.755], [-8.527, 2.954, 13.755], [-7.106, 0.0, 13.755], [-12.79, 4.431, 13.755], [-11.369, 1.477, 13.755], [-9.948, 5.907, 13.755], [-15.632, 2.954, 13.755], [-14.211, 0.0, 13.755], [-1.421, 2.954, 11.502], [0.0, 0.0, 11.502], [-19.896, 4.431, 11.502], [-4.263, 1.477, 11.502], [-2.842, 5.907, 11.502], [-8.527, 2.954, 11.502], [-7.106, 0.0, 11.502], [-5.684, 4.431, 11.502], [-11.369, 1.477, 11.502], [-9.948, 5.907, 11.502], [-15.632, 2.954, 11.502], [-14.211, 0.0, 11.502], [-12.79, 4.431, 11.502], [-18.474, 1.477, 11.502], [-17.053, 5.907, 11.502], [-19.185, 6.646, 11.504], [-17.764, 3.692, 11.504], [-16.343, 0.738, 11.504], [-0.711, 5.169, 11.504], [-20.606, 2.215, 11.504], [-4.974, 6.646, 11.504], [-3.553, 3.692, 11.504], [-2.132, 0.738, 11.504], [-7.816, 5.169, 11.504], [-6.395, 2.215, 11.504], [-12.079, 6.646, 11.504], [-10.658, 3.692, 11.504], [-9.237, 0.738, 11.504], [-14.922, 5.169, 11.504], [-13.5, 2.215, 11.504], [-0.711, 5.169, 9.309], [-20.606, 2.215, 9.309], [-19.185, 6.646, 9.309], [-3.553, 3.692, 9.309], [-2.132, 0.738, 9.309], [-7.816, 5.169, 9.309], [-6.395, 2.215, 9.309], [-4.974, 6.646, 9.309], [-10.658, 3.692, 9.309], [-9.237, 0.738, 9.309], [-14.922, 5.169, 9.309], [-13.5, 2.215, 9.309], [-12.079, 6.646, 9.309], [-17.764, 3.692, 9.309], [-16.343, 0.738, 9.309], [-18.474, 1.477, 9.244], [-17.053, 5.907, 9.244], [-15.632, 2.954, 9.244], [0.0, 0.0, 9.244], [-19.896, 4.431, 9.244], [-4.263, 1.477, 9.244], [-2.842, 5.907, 9.244], [-1.421, 2.954, 9.244], [-7.106, 0.0, 9.244], [-5.684, 4.431, 9.244], [-11.369, 1.477, 9.244], [-9.948, 5.907, 9.244], [-8.527, 2.954, 9.244], [-14.211, 0.0, 9.244], [-12.79, 4.431, 9.244], [0.0, 0.0, 7.196], [-19.896, 4.431, 7.196], [-18.474, 1.477, 7.196], [-2.842, 5.907, 7.196], [-1.421, 2.954, 7.196], [-7.106, 0.0, 7.196], [-5.684, 4.431, 7.196], [-4.263, 1.477, 7.196], [-9.948, 5.907, 7.196], [-8.527, 2.954, 7.196], [-14.211, 0.0, 7.196], [-12.79, 4.431, 7.196], [-11.369, 1.477, 7.196], [-17.053, 5.907, 7.196], [-15.632, 2.954, 7.196], [-17.764, 3.692, 7.0], [-16.343, 0.738, 7.0], [-14.922, 5.169, 7.0], [-20.606, 2.215, 7.0], [-19.185, 6.646, 7.0], [-3.553, 3.692, 7.0], [-2.132, 0.738, 7.0], [-0.711, 5.169, 7.0], [-6.395, 2.215, 7.0], [-4.974, 6.646, 7.0], [-10.658, 3.692, 7.0], [-9.237, 0.738, 7.0], [-7.816, 5.169, 7.0], [-13.5, 2.215, 7.0], [-12.079, 6.646, 7.0]]}, "structure_after_dft": {"cell_A": [[0.0, 7.384, 0.0], [-21.317, 0.0, 0.0], [0.0, 0.0, 33.56]], "symbols": ["Sb", "Sb", "Te", "Te", "Te", "Sb", "Sb", "Te", "Te", "Te", "Sb", "Sb", "Te", "Te", "Te", "Sb", "Sb", "Te", "Te", "Te", "Sb", "Sb", "Te", "Te", "Te", "Sb", "Sb", "Te", "Te", "Te", "Sb", "Sb", "Te", "Te", "Te", "Sb", "Sb", "Te", "Te", "Te", "Sb", "Sb", "Te", "Te", "Te", "Sb", "Sb", "Te", "Te", "Te", "Nb", "Nb", "Nb", "Nb", "Nb", "Nb", "Nb", "Nb", "Nb", "Nb", "Nb", "Nb", "Nb", "Nb", "Nb", "C", "C", "C", "C", "C", "C", "C", "C", "C", "C", "C", "C", "C", "C", "C", "Nb", "Nb", "Nb", "Nb", "Nb", "Nb", "Nb", "Nb", "Nb", "Nb", "Nb", "Nb", "Nb", "Nb", "Nb", "C", "C", "C", "C", "C", "C", "C", "C", "C", "C", "C", "C", "C", "C", "C", "Nb", "Nb", "Nb", "Nb", "Nb", "Nb", "Nb", "Nb", "Nb", "Nb", "Nb", "Nb", "Nb", "Nb", "Nb", "C", "C", "C", "C", "C", "C", "C", "C", "C", "C", "C", "C", "C", "C", "C", "Nb", "Nb", "Nb", "Nb", "Nb", "Nb", "Nb", "Nb", "Nb", "Nb", "Nb", "Nb", "Nb", "Nb", "Nb", "C", "C", "C", "C", "C", "C", "C", "C", "C", "C", "C", "C", "C", "C", "C", "Nb", "Nb", "Nb", "Nb", "Nb", "Nb", "Nb", "Nb", "Nb", "Nb", "Nb", "Nb", "Nb", "Nb", "Nb", "C", "C", "C", "C", "C", "C", "C", "C", "C", "C", "C", "C", "C", "C", "C"], "positions_A": [[-24.98, 4.496, 20.636], [-24.914, 6.968, 24.641], [-22.847, 5.703, 22.814], [-25.008, 4.456, 26.413], [-24.859, 6.827, 18.865], [-27.117, 8.165, 20.785], [-27.026, 10.64, 24.67], [-24.946, 9.431, 22.809], [-27.194, 8.241, 26.362], [-27.011, 10.785, 18.877], [-20.751, 4.304, 20.793], [-20.737, 6.853, 24.749], [-18.651, 5.706, 22.708], [-20.686, 4.491, 26.456], [-20.809, 6.903, 18.947], [-22.864, 8.055, 20.609], [-22.854, 10.614, 24.766], [-20.742, 9.378, 22.688], [-22.863, 8.153, 26.446], [-22.862, 10.514, 18.976], [-16.539, 4.486, 20.57], [-16.517, 6.999, 24.662], [-14.347, 5.749, 22.512], [-16.426, 4.451, 26.326], [-16.596, 6.829, 18.868], [-18.69, 8.098, 20.648], [-18.588, 10.615, 24.652], [-16.529, 9.387, 22.709], [-18.532, 8.167, 26.398], [-18.73, 10.596, 18.933], [-12.184, 4.753, 20.75], [-12.218, 7.032, 24.53], [-10.067, 5.795, 22.519], [-12.191, 4.577, 26.221], [-12.242, 7.199, 18.88], [-14.306, 8.343, 20.597], [-14.412, 10.674, 24.558], [-12.21, 9.509, 22.466], [-14.293, 8.218, 26.262], [-14.516, 10.704, 18.811], [-7.821, 4.545, 20.543], [-7.921, 7.038, 24.683], [-5.744, 5.8, 22.623], [-7.999, 4.59, 26.303], [-7.808, 7.066, 18.913], [-10.003, 8.399, 20.564], [-10.082, 10.792, 24.607], [-7.857, 9.473, 22.519], [-10.114, 8.265, 26.242], [-9.842, 10.743, 18.795], [-2.845, 5.936, 15.895], [-1.433, 2.955, 15.907], [0.024, -0.001, 15.901], [-5.684, 4.409, 15.896], [-4.275, 1.471, 15.859], [-9.954, 5.909, 15.851], [-8.545, 2.955, 15.89], [-7.118, -0.011, 15.9], [-12.783, 4.437, 15.857], [-11.377, 1.465, 15.863], [-17.06, 5.922, 15.897], [-15.617, 2.952, 15.896], [-14.203, -0.009, 15.86], [-19.893, 4.416, 15.87], [-18.465, 1.503, 15.864], [-20.592, 2.22, 15.999], [-19.167, 6.651, 15.995], [-17.739, 3.712, 15.987], [-2.131, 0.748, 15.997], [-0.703, 5.173, 16.001], [-6.408, 2.19, 15.99], [-4.992, 6.646, 15.988], [-3.559, 3.691, 15.995], [-9.263, 0.734, 15.987], [-7.828, 5.15, 15.99], [-13.482, 2.192, 15.979], [-12.074, 6.612, 15.958], [-10.693, 3.701, 15.957], [-16.332, 0.78, 15.983], [-14.91, 5.191, 15.983], [-2.132, 0.738, 13.761], [-0.711, 5.169, 13.761], [-20.606, 2.215, 13.761], [-4.974, 6.646, 13.761], [-3.553, 3.692, 13.761], [-9.237, 0.738, 13.761], [-7.816, 5.169, 13.761], [-6.395, 2.215, 13.761], [-12.079, 6.646, 13.761], [-10.658, 3.692, 13.761], [-16.343, 0.738, 13.761], [-14.922, 5.169, 13.761], [-13.5, 2.215, 13.761], [-19.185, 6.646, 13.761], [-17.764, 3.692, 13.761], [-19.896, 4.431, 13.776], [-18.474, 1.477, 13.776], [-17.053, 5.907, 13.776], [-1.421, 2.954, 13.776], [0.0, 0.0, 13.776], [-5.684, 4.431, 13.776], [-4.263, 1.477, 13.776], [-2.842, 5.907, 13.776], [-8.527, 2.954, 13.776], [-7.106, 0.0, 13.776], [-12.79, 4.431, 13.776], [-11.369, 1.477, 13.776], [-9.948, 5.907, 13.776], [-15.632, 2.954, 13.776], [-14.211, 0.0, 13.776], [-1.421, 2.954, 11.541], [0.0, 0.0, 11.541], [-19.896, 4.431, 11.541], [-4.263, 1.477, 11.541], [-2.842, 5.907, 11.541], [-8.527, 2.954, 11.541], [-7.106, 0.0, 11.541], [-5.684, 4.431, 11.541], [-11.369, 1.477, 11.541], [-9.948, 5.907, 11.541], [-15.632, 2.954, 11.541], [-14.211, 0.0, 11.541], [-12.79, 4.431, 11.541], [-18.474, 1.477, 11.541], [-17.053, 5.907, 11.541], [-19.185, 6.646, 11.544], [-17.764, 3.692, 11.544], [-16.343, 0.738, 11.544], [-0.711, 5.169, 11.544], [-20.606, 2.215, 11.544], [-4.974, 6.646, 11.544], [-3.553, 3.692, 11.544], [-2.132, 0.738, 11.544], [-7.816, 5.169, 11.544], [-6.395, 2.215, 11.544], [-12.079, 6.646, 11.544], [-10.658, 3.692, 11.544], [-9.237, 0.738, 11.544], [-14.922, 5.169, 11.544], [-13.5, 2.215, 11.544], [-0.711, 5.169, 9.338], [-20.606, 2.215, 9.338], [-19.185, 6.646, 9.338], [-3.553, 3.692, 9.338], [-2.132, 0.738, 9.338], [-7.816, 5.169, 9.338], [-6.395, 2.215, 9.338], [-4.974, 6.646, 9.338], [-10.658, 3.692, 9.338], [-9.237, 0.738, 9.338], [-14.922, 5.169, 9.338], [-13.5, 2.215, 9.338], [-12.079, 6.646, 9.338], [-17.764, 3.692, 9.338], [-16.343, 0.738, 9.338], [-18.474, 1.477, 9.302], [-17.053, 5.907, 9.302], [-15.632, 2.954, 9.302], [0.0, 0.0, 9.302], [-19.896, 4.431, 9.302], [-4.263, 1.477, 9.302], [-2.842, 5.907, 9.302], [-1.421, 2.954, 9.302], [-7.106, 0.0, 9.302], [-5.684, 4.431, 9.302], [-11.369, 1.477, 9.302], [-9.948, 5.907, 9.302], [-8.527, 2.954, 9.302], [-14.211, 0.0, 9.302], [-12.79, 4.431, 9.302], [0.0, 0.0, 7.232], [-19.896, 4.431, 7.232], [-18.474, 1.477, 7.232], [-2.842, 5.907, 7.232], [-1.421, 2.954, 7.232], [-7.106, 0.0, 7.232], [-5.684, 4.431, 7.232], [-4.263, 1.477, 7.232], [-9.948, 5.907, 7.232], [-8.527, 2.954, 7.232], [-14.211, 0.0, 7.232], [-12.79, 4.431, 7.232], [-11.369, 1.477, 7.232], [-17.053, 5.907, 7.232], [-15.632, 2.954, 7.232], [-17.764, 3.692, 7.077], [-16.343, 0.738, 7.077], [-14.922, 5.169, 7.077], [-20.606, 2.215, 7.077], [-19.185, 6.646, 7.077], [-3.553, 3.692, 7.077], [-2.132, 0.738, 7.077], [-0.711, 5.169, 7.077], [-6.395, 2.215, 7.077], [-4.974, 6.646, 7.077], [-10.658, 3.692, 7.077], [-9.237, 0.738, 7.077], [-7.816, 5.169, 7.077], [-13.5, 2.215, 7.077], [-12.079, 6.646, 7.077]]}}], "notes_on_the_results": {"notes": ["in the slab's own method the sheet's conduction edge lies at −0.12 eV from the Fermi level, so with 0.1 eV of smearing electrons enter that band and hold the Fermi level there; the electron barrier uses HSE06's edge with its spin–orbit shift, which lies at −0.23 eV from that one", "a negative electron barrier means that there is none, and its size is overstated, by up to 0.23 eV, since in the slab's own method, which has no spin–orbit coupling, that band begins to fill so much later", "a bond in the sheet has changed by over 10%, so the barriers only say where the free sheet's edges would lie"]}, "run_times": ["starting structure from the learned potential PET-MAD, 2 runs (170 to 200 atoms): 121 to 124 s each on 16 vCPUs (AMD EPYC).", "r²SCAN+rVV10 relaxation in our DFT code, 2 runs (170 to 200 atoms): 1,196 to 1,588 s each on 60 vCPUs (AMD EPYC, Intel Xeon).", "r²SCAN+rVV10 single point in our DFT code, 2 runs (170 to 200 atoms): 333 to 411 s each on 60 vCPUs (AMD EPYC).", "r²SCAN+rVV10 single points on the whole and its two parts in our DFT code, 2 runs (170 to 200 atoms): 771 to 941 s each on 60 vCPUs (AMD EPYC)."]}